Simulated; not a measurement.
{"formula": "C13H22O5", "space_group": "P-1", "property": "electric field gradients and quadrupole couplings", "method": {"name": "r²SCAN+rVV10", "program": "dft", "known_error": "In our tests on 74 crystals, 83 quadrupole couplings of various elements lay typically 10% from the measured ones, and within 25% four times in five, though small ones can be far off."}, "notes": ["The gradients are for atoms at rest. Vzz is the tensor's principal value of largest size. A coupling is the size of eQVzz/h, for the isotope's tabulated quadrupole moment Q (Stone, IAEA, INDC(NDS)-0833, 2021). A site's number counts its element's sites in the structure's order.", "Our tests had no ²H. Where water or a CH₃, NH₃ or NH₄ group turns, a measured coupling is an average, and can be far smaller.", "The remaining notes are on the crystal's structure and ground state.", "In a crystal of molecules, the gap in r²SCAN+rVV10 was typically 35 to 45% narrower than by G₀W₀ in our tests."], "caution": "Some of these results are doubtful; see the notes after them.", "values": {"sites": {"C1": {"Vzz_1e21_V_per_m2": 4.49, "asymmetry": 0.17}, "C2": {"Vzz_1e21_V_per_m2": -0.52, "asymmetry": 0.39}, "C3": {"Vzz_1e21_V_per_m2": 3.27, "asymmetry": 0.22}, "C4": {"Vzz_1e21_V_per_m2": -0.47, "asymmetry": 0.93}, "C5": {"Vzz_1e21_V_per_m2": -3.78, "asymmetry": 0.7}, "C6": {"Vzz_1e21_V_per_m2": -0.4, "asymmetry": 0.92}, "C7": {"Vzz_1e21_V_per_m2": 0.68, "asymmetry": 0.98}, "C8": {"Vzz_1e21_V_per_m2": 4.07, "asymmetry": 0.08}, "C9": {"Vzz_1e21_V_per_m2": 5.11, "asymmetry": 0.12}, "C10": {"Vzz_1e21_V_per_m2": -0.81, "asymmetry": 0.87}, "C11": {"Vzz_1e21_V_per_m2": -3.76, "asymmetry": 0.94}, "C12": {"Vzz_1e21_V_per_m2": -0.57, "asymmetry": 0.57}, "C13": {"Vzz_1e21_V_per_m2": -0.59, "asymmetry": 0.94}, "H1": {"Vzz_1e21_V_per_m2": 2.77, "asymmetry": 0.0, "isotope": "2H", "quadrupole_coupling_size_MHz": 0.191, "highest_NQR_line_MHz": 0.144}, "H2": {"Vzz_1e21_V_per_m2": 2.5, "asymmetry": 0.05, "isotope": "2H", "quadrupole_coupling_size_MHz": 0.172, "highest_NQR_line_MHz": 0.131}, "H3": {"Vzz_1e21_V_per_m2": 3.4, "asymmetry": 0.17, "isotope": "2H", "quadrupole_coupling_size_MHz": 0.235, "highest_NQR_line_MHz": 0.186}, "H4": {"Vzz_1e21_V_per_m2": 2.72, "asymmetry": 0.02, "isotope": "2H", "quadrupole_coupling_size_MHz": 0.188, "highest_NQR_line_MHz": 0.142}, "H5": {"Vzz_1e21_V_per_m2": 2.57, "asymmetry": 0.06, "isotope": "2H", "quadrupole_coupling_size_MHz": 0.177, "highest_NQR_line_MHz": 0.136}, "H6": {"Vzz_1e21_V_per_m2": 2.7, "asymmetry": 0.06, "isotope": "2H", "quadrupole_coupling_size_MHz": 0.187, "highest_NQR_line_MHz": 0.143}, "H7": {"Vzz_1e21_V_per_m2": 2.71, "asymmetry": 0.02, "isotope": "2H", "quadrupole_coupling_size_MHz": 0.187, "highest_NQR_line_MHz": 0.141}, "H8": {"Vzz_1e21_V_per_m2": 2.72, "asymmetry": 0.02, "isotope": "2H", "quadrupole_coupling_size_MHz": 0.188, "highest_NQR_line_MHz": 0.142}, "H9": {"Vzz_1e21_V_per_m2": 2.75, "asymmetry": 0.02, "isotope": "2H", "quadrupole_coupling_size_MHz": 0.19, "highest_NQR_line_MHz": 0.143}, "H10": {"Vzz_1e21_V_per_m2": 2.64, "asymmetry": 0.09, "isotope": "2H", "quadrupole_coupling_size_MHz": 0.182, "highest_NQR_line_MHz": 0.141}, "H11": {"Vzz_1e21_V_per_m2": 2.55, "asymmetry": 0.02, "isotope": "2H", "quadrupole_coupling_size_MHz": 0.176, "highest_NQR_line_MHz": 0.133}, "H12": {"Vzz_1e21_V_per_m2": 2.68, "asymmetry": 0.02, "isotope": "2H", "quadrupole_coupling_size_MHz": 0.186, "highest_NQR_line_MHz": 0.14}, "H13": {"Vzz_1e21_V_per_m2": 2.67, "asymmetry": 0.01, "isotope": "2H", "quadrupole_coupling_size_MHz": 0.184, "highest_NQR_line_MHz": 0.139}, "H14": {"Vzz_1e21_V_per_m2": 2.43, "asymmetry": 0.04, "isotope": "2H", "quadrupole_coupling_size_MHz": 0.168, "highest_NQR_line_MHz": 0.128}, "H15": {"Vzz_1e21_V_per_m2": 2.73, "asymmetry": 0.01, "isotope": "2H", "quadrupole_coupling_size_MHz": 0.189, "highest_NQR_line_MHz": 0.142}, "H16": {"Vzz_1e21_V_per_m2": 2.76, "asymmetry": 0.01, "isotope": "2H", "quadrupole_coupling_size_MHz": 0.19, "highest_NQR_line_MHz": 0.144}, "H17": {"Vzz_1e21_V_per_m2": 2.71, "asymmetry": 0.11, "isotope": "2H", "quadrupole_coupling_size_MHz": 0.188, "highest_NQR_line_MHz": 0.146}, "H18": {"Vzz_1e21_V_per_m2": 2.59, "asymmetry": 0.08, "isotope": "2H", "quadrupole_coupling_size_MHz": 0.179, "highest_NQR_line_MHz": 0.138}, "H19": {"Vzz_1e21_V_per_m2": 2.79, "asymmetry": 0.1, "isotope": "2H", "quadrupole_coupling_size_MHz": 0.193, "highest_NQR_line_MHz": 0.149}, "H20": {"Vzz_1e21_V_per_m2": 2.64, "asymmetry": 0.01, "isotope": "2H", "quadrupole_coupling_size_MHz": 0.183, "highest_NQR_line_MHz": 0.137}, "H21": {"Vzz_1e21_V_per_m2": 2.8, "asymmetry": 0.03, "isotope": "2H", "quadrupole_coupling_size_MHz": 0.194, "highest_NQR_line_MHz": 0.147}, "H22": {"Vzz_1e21_V_per_m2": 2.79, "asymmetry": 0.02, "isotope": "2H", "quadrupole_coupling_size_MHz": 0.193, "highest_NQR_line_MHz": 0.145}, "O1": {"Vzz_1e21_V_per_m2": -17.7, "asymmetry": 0.83, "Vzz_axis": "at 89° to its shortest bond (to C)", "isotope": "17O", "quadrupole_coupling_size_MHz": 11.0, "highest_NQR_line_MHz": 2.98}, "O2": {"Vzz_1e21_V_per_m2": -16.2, "asymmetry": 0.93, "Vzz_axis": "at 89° to the line to its nearest atom, an H", "isotope": "17O", "quadrupole_coupling_size_MHz": 10.1, "highest_NQR_line_MHz": 2.69}, "O3": {"Vzz_1e21_V_per_m2": 17.9, "asymmetry": 0.86, "Vzz_axis": "at 31° to its shortest bond (to C)", "isotope": "17O", "quadrupole_coupling_size_MHz": 11.1, "highest_NQR_line_MHz": 3.0}, "O4": {"Vzz_1e21_V_per_m2": 15.3, "asymmetry": 0.38, "Vzz_axis": "at 34° to its shortest bond (to C)", "isotope": "17O", "quadrupole_coupling_size_MHz": 9.49, "highest_NQR_line_MHz": 2.77}, "O5": {"Vzz_1e21_V_per_m2": -15.0, "asymmetry": 0.06, "Vzz_axis": "at 89° to its shortest bond (to C)", "isotope": "17O", "quadrupole_coupling_size_MHz": 9.3, "highest_NQR_line_MHz": 2.79}}}, "structure": {"cell": {"a": 9.103, "b": 9.433, "c": 9.41, "alpha": 95.12, "beta": 116.69, "gamma": 114.44}, "sites": [["C", "2i", 0.0099, 0.1717, 0.0776], ["C", "2i", 0.0177, 0.336, 0.0864], ["C", "2i", 0.1641, 0.9264, 0.4641], ["C", "2i", 0.206, 0.4731, 0.2421], ["C", "2i", 0.2232, 0.2599, 0.3756], ["C", "2i", 0.2353, 0.4261, 0.3998], ["C", "2i", 0.2356, 0.8118, 0.5304], ["C", "2i", 0.3199, 0.1086, 0.5586], ["C", "2i", 0.2885, 0.4805, 0.8226], ["C", "2i", 0.3297, 0.8593, 0.7226], ["C", "2i", 0.3914, 0.7402, 0.7853], ["C", "2i", 0.4182, 0.1507, 0.749], ["C", "2i", 0.4956, 0.0375, 0.8064], ["H", "2i", -0.0025, 0.6406, 0.0297], ["H", "2i", 0.0469, 0.9063, 0.4825], ["H", "2i", 0.0512, 0.9557, 0.2458], ["H", "2i", 0.1021, 0.6704, 0.9076], ["H", "2i", 0.1211, 0.1741, 0.0585], ["H", "2i", 0.1288, 0.9317, 0.0231], ["H", "2i", 0.1242, 0.4158, 0.4231], ["H", "2i", 0.1156, 0.6842, 0.4659], ["H", "2i", 0.2101, 0.5912, 0.256], ["H", "2i", 0.1551, 0.3772, 0.7948], ["H", "2i", 0.2218, 0.8489, 0.7508], ["H", "2i", 0.3242, 0.4892, 0.2271], ["H", "2i", 0.3153, 0.1381, 0.7847], ["H", "2i", 0.332, 0.2621, 0.3515], ["H", "2i", 0.34, 0.8201, 0.4983], ["H", "2i", 0.374, 0.5182, 0.5124], ["H", "2i", 0.3461, 0.4392, 0.7595], ["H", "2i", 0.4247, 0.1353, 0.5214], ["H", "2i", 0.3923, 0.5364, 0.9583], ["H", "2i", 0.4011, 0.9504, 0.2286], ["H", "2i", 0.4277, 0.9279, 0.0561], ["H", "2i", 0.5331, 0.28, 0.8097], ["O", "2i", 0.039, 0.1365, 0.2314], ["O", "2i", 0.0967, 0.8819, 0.2891], ["O", "2i", 0.2436, 0.2159, 0.5173], ["O", "2i", 0.243, 0.6, 0.7593], ["O", "2i", 0.4471, 0.235, 0.1484]], "relaxed_in": "r²SCAN+rVV10", "starting_structure": "a measured one from the Crystallography Open Database"}, "ground_state": {"method": "r²SCAN+rVV10", "program": "dft", "energy_above_hull_meV_per_atom": 144, "magnetic_order": "none"}, "notes_on_the_results": {"notes": ["By Löwdin's projections, O1's p orbital along the axis of Vzz holds 1.87 electrons, and the two across it 1.43 each on average; O2's p orbital along the axis of Vzz holds 1.92 electrons, and the two across it 1.50 each on average; O3's p orbital along the axis of Vzz holds 1.24 electrons, and the two across it 1.75 each on average. These counts move charge from anions to cations, so they compare only between sites with like neighbours, and to about 0.03 electron. In our tests such counts followed large changes of a gradient, but not always those of about 10%.", "Where the asymmetry is near 1, Vzz's sign and axis say little.", "The remaining notes are on the crystal's structure and ground state.", "Its volume ends 10% smaller than in the measured structure from which it began. The calculation leaves out thermal and zero-point expansion."]}, "run_times": {"this_property": ["r²SCAN+rVV10 single point with electric field gradients (80 atoms, 4×4×4 k-mesh): 20 s on 16 vCPUs (AMD EPYC).", "r²SCAN+rVV10 single point (80 atoms, 4×4×4 k-mesh): 34 s on 16 vCPUs (AMD EPYC).", "Together these used 14 vCPU-minutes."]}}